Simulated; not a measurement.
{"formula": "CaB4S7", "space_group": "Pmn2_1", "property": "point defect", "of": {"defect": "interstitial B"}, "method": {"name": "DD-RSH-CAM supercell at one k-point, with the atoms held where r²SCAN left them after a search in PBEsol, and corrected for its size", "program": "VASP 6.6.1, with our DFT code for the band gap and the permittivities, and pydefect 0.10.1 for the correction"}, "notes": ["Each charge's spin was chosen at a k-point that splits degenerate levels, and in PBEsol unless another came close there, so a higher one may be the true one. Only its likeliest places were calculated, so a lower one may have been missed. Only the nearest neighbours are listed, so longer bonds may be left out.", "The remaining notes are on the crystal's structure and ground state.", "The gap in r²SCAN is typically 20 to 30% too narrow, by our tests."], "structure": {"cell": {"a": 13.165, "b": 5.469, "c": 5.27}, "sites": [["Ca", "2a", 0, 0.1569, 0], ["B", "4b", 0.1228, 0.6694, 0.3721], ["B", "4b", 0.2475, 0.1744, 0.389], ["S", "2a", 0, 0.8238, 0.4878], ["S", "4b", 0.1232, 0.3328, 0.4668], ["S", "4b", 0.1255, 0.7124, 1.0106], ["S", "4b", 0.2402, 0.8385, 0.5111]], "relaxed_in": "r²SCAN", "starting_structure": "a calculated one from the Alexandria database"}, "values": {"host_band_gap_eV": 4.18, "stable_charges": [3, 2, 1, -1, -3], "further_charges_may_be_stable": true, "transition_levels": [{"charges": "+3/+2", "above_valence_band_eV": 0.94, "below_conduction_band_eV": 3.25}, {"charges": "+2/+1", "above_valence_band_eV": 2.03, "below_conduction_band_eV": 2.15}, {"charges": "+1/-1", "above_valence_band_eV": 2.38, "below_conduction_band_eV": 1.8}, {"charges": "-1/-3", "above_valence_band_eV": 3.36, "below_conduction_band_eV": 0.82}]}, "ground_state": {"method": "r²SCAN", "program": "our DFT code", "energy_above_hull_meV_per_atom": 43, "magnetic_order": "none"}, "notes_on_the_results": {"notes": ["Charges from +3 to −3 were calculated, in a supercell of 96 atoms whose images lie 10.9 Å apart. There, at one mean-value k-point, away from Γ, VASP relaxed about 47 defect structures with PBEsol, and then, with r²SCAN, the best at each charge that the defect held. A relaxation stops, often at its first step in the second functional, once it is predicted to gain under 4 meV more in the first or 8 meV in the second, and that gain is counted. One that runs out of steps may have up to 50 meV left. The size correction (after Kumagai and Oba) uses a static permittivity of 11.1 to 17.9 by axis.", "VASP then ran DD-RSH-CAM on nine of the defect's structures and on the perfect cell, with the atoms held. Those are the states that were stable in r²SCAN or might become so, and the hybrid hasn't tested any other charge. The valence-band top is the perfect cell's highest level, moved by r²SCAN's step from its k-point to the true top, and the gap of 4.2 eV is DD-RSH-CAM's by our DFT code. DD-RSH-CAM's share of exact exchange falls from 100% at short range to 17% at long range, which is the inverse of the crystal's electronic permittivity, and is half way between at 0.4 Å.", "As the Fermi level rises through the gap, the defect's charge goes from +3 to +2, then +1, then −1, then −3. (+3/+2) lies 0.94 eV above the valence-band top and 3.25 eV below the conduction-band bottom. (+2/+1) lies 2.03 eV above the valence-band top and 2.15 eV below the conduction-band bottom. (+1/−1) lies 2.38 eV above the valence-band top and 1.80 eV below the conduction-band bottom. It takes more than one electron at once (negative U), and there the charge 0 lies 0.37 eV higher. (−1/−3) lies 3.36 eV above the valence-band top and 0.82 eV below the conduction-band bottom. It takes more than one electron at once (negative U), and there the charge −2 lies 0.53 eV higher.", "Counting from the valence-band top, the study from r²SCAN's energies, in HSE06's gap of 3.8 eV, has (+3/+2) at 0.77 eV; (+2/+1) at 1.82 eV; (+1/−1) at 2.13 eV; (−1/−3) at 3.09 eV. That puts (+3/+2) 3.00 eV, (+2/+1) 1.95 eV, (+1/−1) 1.64 eV and (−1/−3) 0.69 eV below HSE06's conduction-band bottom.", "At a charge of +3, it has 3 S at 1.83 Å, and one Ca atom has moved 0.7 Å away from it. At a charge of +2, with one unpaired electron and 58% of the atoms' spin on one B, it has 3 S at 1.92 Å, and one Ca atom has moved 0.7 Å away from it. At a charge of +1, it has 1 B at 1.61 Å and 2 S at 1.80 Å, and one B atom has moved 0.8 Å away from it. At a charge of −1, it has 2 B at 1.69 Å and 1 S at 1.71 Å, and one S atom has moved 1.3 Å away from it. At a charge of −3, it has 2 B at 1.66 Å and 2 S at 1.89 to 1.94 Å, and 3 B atoms have moved 0.8 to 1.0 Å off their sites.", "The search started with this B in the crystal's open spaces, in a bond, and sharing a site with an atom of each element, though the outermost charges may have begun only in the open spaces. Where that left a charge with several likely forms, r²SCAN relaxed each, and chose among them. At +1 and 0 the hybrid was also run on a form or spin that lay a little higher, and took the lower by its own energies. A lower form that none of the starts leads to isn't ruled out."], "on_the_method": {"known_error": "This sort of defect wasn't checked systematically, but donors' levels deeper than 0.1 eV were 0.4 eV from measured ones on average, and anion vacancies' 0.2 eV."}}, "run_times": {"this_property": ["Our DFT code, r²SCAN DFPT permittivity and Born charges with their ground state (24 atoms, 36 k-points, further k-points of its own for the field's response): 22 s on 16 vCPUs (AMD EPYC).", "Our DFT code, RPA@r²SCAN dielectric matrix at one q-point with its ground state (24 atoms, 2 k-points, 1,583 empty bands, 150 eV screening cutoff): 76 s on 16 vCPUs (Intel Xeon).", "Our DFT code, DD-RSH-CAM single point (24 atoms, 18 k-points): 68 s on 16 vCPUs (Intel Xeon).", "Our DFT code, DD-RSH-CAM's screened stand-in single point with band energies (24 atoms, 18 k-points, bands at 6 k-points): 3.0 min on 16 vCPUs (Intel Xeon).", "Our DFT code, r²SCAN single point (24 atoms, 36 k-points): 22 s on 4 vCPUs (Intel Xeon).", "Our DFT code, HSE06 single point with band energies (24 atoms, 18 k-points, bands at 6 k-points): 99 s on 16 vCPUs (AMD EPYC).", "Our DFT code, r²SCAN single point with band energies (24 atoms, 64 k-points, bands at 4 k-points): 52 s on 4 vCPUs (Intel Xeon).", "Our DFT code, r²SCAN DFPT Γ-point phonons, permittivity and Born charges with their ground state (24 atoms, 36 k-points, further k-points of its own for the field's response): 71 s on 16 vCPUs (AMD EPYC).", "Our DFT code, r²SCAN DFPT Γ-point phonons with their ground state (24 atoms, 100 k-points): 90 s on 16 vCPUs (AMD EPYC).", "pydefect, finite-size charge corrections, 61 runs: 2 to 5 s each on 4 vCPUs, summing to 3.5 min.", "Its runs, timed or not, include those on the perfect crystal, and the semilocal search for the defect's structures."]}}